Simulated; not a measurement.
{"formula": "Na4TiO4", "space_group": "P-1", "property": "Bader charges", "method": {"name": "r²SCAN, with Bader's analysis of the density", "program": "our DFT code", "known_error": "In our tests on over 100 crystals, our DFT code's and VASP's mean charges of an element differed by 0.01 e in the median, and by about 0.3 e at most, in perchlorates, where our DFT code's match a calculation with all the electrons."}, "notes": ["A Bader charge is not an oxidation state: in a salt it's usually smaller, and in an alloy it also counts how the atoms share the space.", "Our own script averages the atoms' charges, and gives any maximum of the density on a bond between two like atoms of a non-metal or metalloid to those atoms.", "The remaining notes are on the crystal's structure and ground state.", "In a wide-gap oxide of Ti, V, Nb, Ta, Mo or W, the gap in r²SCAN is typically 0 to 15% below the measured edge of absorption, by our tests."], "caution": "The crystal's structure or ground state is in some doubt; see the notes after the results.", "structure": {"cell": {"a": 5.728, "b": 5.74, "c": 8.65, "alpha": 81.75, "beta": 71.49, "gamma": 68.33}, "sites": [["Na", "2i", 0.0207, 0.266, 0.4351], ["Na", "2i", 0.1098, 0.7266, 0.1845], ["Na", "2i", 0.2583, 0.2424, 0.0114], ["Na", "2i", 0.4444, 0.2428, 0.6013], ["Ti", "2i", 0.342, 0.72, 0.7579], ["O", "2i", 0.1358, 0.5259, 0.8046], ["O", "2i", 0.2055, 0.9759, 0.6232], ["O", "2i", 0.3336, 0.4719, 0.3643], ["O", "2i", 0.3501, 0.842, 0.9374]], "relaxed_in": "r²SCAN", "starting_structure": "a calculated one from the Materials Project"}, "values": {"mean_charges_e": {"Na": 0.86, "Ti": 2.15, "O": -1.4}, "mean_basin_volumes_Å3": {"Na": 9.0, "Ti": 8.5, "O": 20.1}}, "ground_state": {"method": "r²SCAN", "program": "our DFT code", "energy_above_hull_meV_per_atom": 0, "magnetic_order": "none"}, "notes_on_the_results": {"notes": ["The remaining notes are on the crystal's structure and ground state.", "Learned potentials relaxed some other structures of this formula and put them higher, and DFT didn't calculate them, so one may still be lower."]}, "run_times": {"this_property": ["Our DFT code, r²SCAN single point with Bader charges (18 atoms, 168 k-points): 14 s on 16 vCPUs (AMD EPYC)."]}}